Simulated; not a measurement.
{"formula": "TlAgSbTe3", "space_group": "P2_1/m", "property": "orbital make-up of the electronic states", "method": {"name": "r²SCAN+rVV10, with Löwdin's projections of the states", "program": "our DFT code", "known_error": "In our tests on 61 crystals, our DFT code and VASP agreed within 0.05 eV on a centre and 1 point on a share nine times in ten, but another choice of orbitals often changes a share by 10 to 60% of itself, and typically moves a centre by 0.1 eV, or by 0.3 for an early metal's d and 0.7 for a metal's p."}, "notes": ["Our DFT code projects the states on free atoms' orbitals, made orthogonal by Löwdin's method, and our own script averages over energy, so counts and shares are approximate.", "A shell's centre is the mean energy of the middle 80% of its filled states, over all its element's atoms, and its marks are the means around their 10% and 90% points. Its count includes its share of the bonds, so a formally empty shell has one too.", "Energies are from the Fermi level, and states are counted down to −12 eV, or −17 for Tl 6s, Tl 6p, Sb 5s, Sb 5p, Te 5s and Te 5p. A shell may have gaps between its marks, so its centre is a mean and needn't be a level. Weight in a distant band can pull a mark far out, and the centre too.", "Densities of states are of both spins, and are converged to about 5%, except beside narrow peaks and in dips. Those at the Fermi level are averaged over about 0.1 eV, so beside a steep edge they take in its tail.", "The rest of the states lies in shells that aren't named, such as most elements' outer s, or in no orbital, as between the atoms. Most metals' empty p shells aren't projected on, so their neighbours' counts and shares take in part of that weight.", "These states are calculated without spin–orbit coupling, which would split Sb 5p, Te 5p and Tl 6p."], "structure": {"cell": {"a": 9.246, "b": 4.249, "c": 9.822, "beta": 104.06}, "sites": [["Tl", "2e", 0.191, 0.25, 0.2591], ["Ag", "2e", 0.0665, 0.25, 0.5858], ["Sb", "2e", 0.6701, 0.25, 0.1362], ["Te", "2e", 0.1068, 0.25, 0.8834], ["Te", "2e", 0.5537, 0.25, 0.8271], ["Te", "2e", 0.7496, 0.25, 0.4603]], "relaxed_in": "r²SCAN+rVV10", "starting_structure": "a calculated one from the Alexandria database"}, "values": {"filled_shells": {"Tl 6s": {"electrons_per_atom": 1.9, "centre_eV": -4.86, "lower_mark_eV": -6.3, "upper_mark_eV": -1.2}, "Tl 6p": {"electrons_per_atom": 1.2, "centre_eV": null, "lower_mark_eV": null, "upper_mark_eV": -0.7}, "Ag 4d": {"electrons_per_atom": 9.8, "centre_eV": -4.14, "lower_mark_eV": -4.9, "upper_mark_eV": -2.6}, "Sb 5s": {"electrons_per_atom": 1.8, "centre_eV": -8.89, "lower_mark_eV": -12.3, "upper_mark_eV": -2.3}, "Sb 5p": {"electrons_per_atom": 2.8, "centre_eV": null, "lower_mark_eV": null, "upper_mark_eV": -1.8}, "Te 5s": {"electrons_per_atom": 1.8, "centre_eV": -10.78, "lower_mark_eV": -12.0, "upper_mark_eV": -6.5}, "Te 5p": {"electrons_per_atom": 4.3, "centre_eV": -2.17, "lower_mark_eV": -5.3, "upper_mark_eV": -0.4}}, "states_at_the_fermi_level_per_eV_per_atom": 0.41, "mean_states_per_eV_per_atom_in_ranges_from_the_fermi_level": {"−1.5 to 0 eV": 0.83, "−0.3 to 0 eV": 0.7, "0 to 0.3 eV": 0.36, "0 to 1.5 eV": 0.11}, "shares_at_the_fermi_level_percent": {"Te 5p": 73, "Sb 5s": 9, "Ag 4d": 5, "Tl 6p": 4, "Tl 6s": 4, "Sb 5p": 2, "Te 5s": 1, "the rest": 3}, "states_at_the_fermi_level_per_eV_per_atom_of_its_element": {"Tl 6s": 0.096, "Tl 6p": 0.097, "Ag 4d": 0.11, "Sb 5s": 0.23, "Sb 5p": 0.048, "Te 5s": 0.005, "Te 5p": 0.6}}, "ground_state": {"method": "r²SCAN+rVV10", "program": "our DFT code", "energy_above_hull_meV_per_atom": 44, "magnetic_order": "none"}, "notes_on_the_results": {"notes": ["Part of Tl 6p lies far down, among the s bands, which pull its lower mark down to −11.2 eV, and can pull its centre too, which comes out at −3.84 eV, so neither is given as a value.", "Part of Sb 5p lies far down, among the s bands, which pull its lower mark down to −9.7 eV, and can pull its centre too, which comes out at −3.89 eV, so neither is given as a value.", "Within 1.5 eV of the Fermi level the density of states, per eV and atom and averaged over about 0.1 eV, is highest (0.96) at −0.30 eV. It stays above half of that from −2.12 to −0.03 eV, which reaches beyond those 1.5 eV. Unaveraged, it is under 0.002, as in a gap or a very light band, from about +0.58 to +1.53 eV."]}, "run_times": {"this_property": ["Our DFT code, r²SCAN+rVV10 single point with density of states (12 atoms, 144 k-points, 896-point k-mesh for the density of states): 1.8 min on 16 vCPUs (Intel Xeon)."]}}